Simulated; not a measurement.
{"formula": "Ca2Ag2Al3", "space_group": "C2/m", "property": "plasma frequency and Fermi velocity", "method": {"name": "r²SCAN", "program": "The DFT code and BoltzTraP2 26.3.1", "known_error": "In our tests on 28 metals, its plasma frequencies missed the measured ones by 13% in the median and were mostly too high, most of all in the magnets Fe and FeSn, at 1.7 and 2.6 times the measured."}, "notes": ["BoltzTraP2 interpolated the bands from 2921 irreducible k-points. The sums over the Fermi surface are at 300 K, without spin–orbit coupling. The plasma frequency is Drude's, unscreened. All electrons are taken to have one mean free path λ, which isn't calculated. Correlations that make electrons heavier are left out."], "values": {"plasma_frequency_eV": 4.56, "rms_fermi_velocity_1e5_m_per_s": 6.44, "resistivity_times_mean_free_path_1e-16_ohm_m2": 16.7, "lowest_plasma_frequency_eV": 4.29, "highest_plasma_frequency_eV": 4.84, "resistivity_times_mean_free_path_along_best_axis_1e-16_ohm_m2": 15.0, "resistivity_times_mean_free_path_along_worst_axis_1e-16_ohm_m2": 19.3}, "structure": {"cell": {"a": 10.608, "b": 4.468, "c": 7.054, "beta": 116.69}, "sites": [["Ca", "4i", 0.3487, 0, 0.2257], ["Ag", "4i", 0.368, 0, 0.7743], ["Al", "2a", 0, 0, 0], ["Al", "4i", 0.112, 0, 0.4321]], "relaxed_in": "r²SCAN", "starting_structure": "a calculated one from the Alexandria database"}, "ground_state": {"method": "r²SCAN", "program": "dft", "energy_above_hull_meV_per_atom": 50, "magnetic_order": "none"}, "notes_on_the_results": {"notes": ["The plasma frequency is 4.84 eV along b, 4.54 at 7° from the normal to the bc plane and 4.29 at 7° from c, with a root mean square of 4.56. On their own k-mesh, these sums have 0.41 states per eV and atom at the Fermi level.", "The resistivity times λ is 15.0 × 10⁻¹⁶ Ω m² along b, 16.2 at 2° from the normal to the bc plane and 19.3 at 2° from c, with a harmonic mean of 16.7."]}, "run_times": {"this_property": ["r²SCAN single point with band energies, 8 runs (7 atoms, 300 k-points): from 8 s (bands at 320 k-points) to 20 s (bands at 1,461 k-points) on 16 vCPUs (AMD EPYC), summing to 93 s.", "BoltzTraP2, band interpolation and Boltzmann transport, 4 runs (7 atoms, 4 bands): from 11 s (144 irreducible k-points) to 51 s (2,921 irreducible k-points) on 4 vCPUs (AMD EPYC), summing to 85 s.", "Together these used 30 vCPU-minutes."]}}